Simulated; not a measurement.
{"formula": "In4Te3", "space_group": "Pnnm", "property": "the gap in a hybrid whose exact exchange follows the crystal's screening at every distance", "method": {"name": "a range-separated dielectric-dependent hybrid, starting from the crystal as relaxed in r²SCAN+rVV10", "program": "dft", "run_in": "DD-RSH-CAM", "by_quantity": ["band gap: DD-RSH-CAM; without spin–orbit coupling, which may invert its bands"], "in_general": "DD-RSH-CAM (Chen et al., 2018, Phys. Rev. Materials 2, 073803) has full exact exchange at short range, and at long range a share 1/ε∞, by r²SCAN. Elements beyond Ni bring spin–orbit coupling, except beside some lanthanides. Zero-point motion is omitted. On 37 semiconductors without O or Cu, at measured cells, its mean error was 0.16 eV, and plain HSE06's 0.22. Many oxides' gaps are 0.5 to 1 eV too wide. The DFT code gives the permittivity, the screening and the levels. Our own scripts fit the range, and find the band edges, taking levels between the k-mesh's points from a like hybrid of shorter range."}, "caution": "Some of these results are doubtful; see the notes after them.", "structure": {"cell": {"a": 12.838, "b": 15.713, "c": 4.454}, "sites": [["In", "4g", 0.0257, 0.1852, 0], ["In", "4g", 0.1063, 0.4292, 0], ["In", "4g", 0.1456, 0.0375, 0], ["In", "4g", 0.1554, 0.7145, 0], ["Te", "4g", 0.3525, 0.4241, 0], ["Te", "4g", 0.3598, 0.0961, 0], ["Te", "4g", 0.3628, 0.7758, 0]], "relaxed_in": "r²SCAN+rVV10", "starting_structure": "a measured one from the Crystallography Open Database"}, "values": {"band_gap_by_DD-RSH-CAM_in_eV": null, "excess_of_the_least_direct_gap_over_the_band_gap_by_DD-RSH-CAM_in_eV": null, "electronic_permittivity_by_r²SCAN": 17.01, "inverse_range_of_the_screening_in_Å⁻¹": 1.14}, "notes_on_the_results": {"notes": ["The DFT code calculated the crystal as relaxed in r²SCAN+rVV10, with no atom moved, and made its orbitals self-consistent in the dielectric-dependent hybrid DD-RSH-CAM. Here its share of exact exchange falls from 100% at short range to 5.9% at long range, and the rest is PBE's. The share is half way down when two electrons are 0.42 Å apart.", "The share at long range is the inverse of the electronic permittivity, which by perturbation theory in r²SCAN is 17.0, the mean of the principal values 15.6, 16.2 and 19.2.", "The inverse range, μ = 1.14 Å⁻¹, is fitted to the screening, as calculated at 2050 wavevectors in the random-phase approximation on r²SCAN's bands.", "Band gap in DD-RSH-CAM, without spin–orbit coupling: 0.46 eV, direct, at Γ.", "The gap with the coupling isn't given. With the coupling, r²SCAN's gap is 0.31 eV, but it may be one between inverted bands, which this hybrid would misjudge. In an ordinary gap the coupling makes about the same change in r²SCAN and in the hybrid, and that couldn't be shown here."], "on_the_method": {"caveats": ["The gap with the coupling isn't given. With the coupling, r²SCAN's gap is 0.31 eV, but it may be one between inverted bands, which this hybrid would misjudge."]}}, "run_times": {"this_calculation": ["r²SCAN DFPT permittivity and Born charges with their ground state (28 atoms, 60 k-points, further k-points of its own for the field's response): 7.4 min on 16 vCPUs (AMD EPYC).", "RPA@r²SCAN dielectric matrix at one q-point with its ground state (28 atoms, 2 k-points, 3,748 empty bands, 100 eV screening cutoff): 4.6 min on 16 vCPUs (AMD EPYC).", "DD-RSH-CAM single point (28 atoms, 10 k-points): 3.6 min on 32 vCPUs (AMD EPYC).", "DD-RSH-CAM's screened stand-in single point with band energies (28 atoms, 10 k-points, bands at 5 k-points): 4.0 min on 32 vCPUs (AMD EPYC).", "r²SCAN+SOC single point with band energies (28 atoms, 12 k-points, with a search for the band edges over many further k-points): 4 s on one H100 GPU.", "Together these used 7.3 vCPU-hours and 4 s of an H100."]}}